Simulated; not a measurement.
{"formula": "Ti4NbIr", "space_group": "C2/m", "property": "magnetic ground state among collinear orders", "method": {"name": "r²SCAN", "program": "dft", "known_error": "On metals with no moment on V to Ni or in an f shell in our tests, it told rightly whether a magnet has a net moment or is an antiferromagnet in 4 of 7, gave moments to 7 of 18 that have no magnetic order, and made weak magnets' moments several times too large. Its competing phases and elements may have used any of our builds. Put on one zero, their energies agreed within 0.13 meV per atom in nine of ten, but about one magnetic run in fifty ended in another state."}, "notes": ["The moments are spins alone, and a site's is that within a sphere whose radius is about 0.4 of its atom's shortest bond.", "A label such as Ti1 counts that element's sites, in the structure's order.", "The values with spin–orbit coupling rest on a further run, with no atom moved and the spins started along c. All the others leave it out."], "caution": "Some of these results are doubtful; see the notes after them.", "values": {"magnetic_order": "antiferromagnetic", "kind_of_order_is_decided_in_this_method": true, "net_moment_μB_per_formula_unit": 0.0, "site_moments_μB": {"Ti1": [0.41, -0.41], "Ti2": [0.22, -0.22]}, "with_spin_orbit": {"sizes_of_spin_moments_μB": {"Ti": {"from": 0.22, "to": 0.41}}}, "without_it_on_the_same_k_points": {"sizes_of_spin_moments_μB": {"Ti": {"from": 0.22, "to": 0.41}}}, "list_of_orders": [{"order": "the ground state's order (spins opposed in all of the Ti1–Ti2 pairs at 2.79 Å, all of the Ti1–Ti1 pairs at 3.24 Å and all at 4.88 Å)", "energy_meV_per_magnetic_atom": -4.1}, {"order": "spins opposed in all of the Ti1–Ti1 pairs at 3.24 Å and none at 4.88 Å (0.3 μB on only half of the Ti)", "energy_meV_per_magnetic_atom": -1.5}, {"order": "spins opposed in none of the Ti1–Ti1 pairs at 3.24 Å and all at 4.88 Å (0.2 μB on only half of the Ti)", "energy_meV_per_magnetic_atom": -0.4}, {"order": "no moments", "energy_meV_per_magnetic_atom": 0}]}, "structure": {"cell": {"a": 9.652, "b": 4.418, "c": 5.653, "beta": 125.71}, "sites": [["Ti", "4i", 0.3221, 0, 0.6743], ["Ti", "4i", 0.3404, 0, 0.187], ["Nb", "2a", 0, 0, 0], ["Ir", "2c", 0, 0, 0.5]], "relaxed_in": "r²SCAN", "starting_structure": "a calculated one from the Alexandria database"}, "ground_state": {"method": "r²SCAN", "program": "dft", "energy_above_hull_meV_per_atom": 22}, "notes_on_the_results": {"notes": ["By their coarse meshes of k-points, the list's energies can be several meV off.", "Spins are parallel out to 2.74 Å, and opposed in all of the Ti1–Ti2 pairs at 2.80 Å and in none of the Ti2–Ti2 pairs at 2.84 Å. The spins form (1 0 −1) layers 1.1 to 1.7 Å apart, two up and two down. Only some starts reach its moments, and DFT often gives such a metal moments that the real one lacks, so this one's may not be real.", "This is the lowest state found from 15 collinear starts. The list's distances and energies, per Ti, are from rougher runs with fewer k-points, on the structure relaxed from parallel spins. With the two compared states relaxed and with the full k-points, this state lies 4.9 meV per Ti below the state without moments."]}}